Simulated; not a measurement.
{"formula": "CuCl", "space_group": "F-43m", "property": "the optical frequencies, with the atoms that move in each", "method": {"name": "lattice dynamics at Γ, starting from the crystal as relaxed in LAK", "program": "VASP 6.6.1", "run_in": "LAK", "as_run": ["VASP calculated the vibrations at Γ from displacements in LAK, for the relaxed crystal."], "in_general": "The harmonic frequencies at the zone centre of the primitive cell are calculated in the ground state's own method and magnetic order, for a metal or an insulator. They leave out the longitudinal shift, anharmonicity and the rest of the zone, so they can't show that a crystal is stable. Against 15 or more crystals' measurements, r²SCAN's and HSE06's highest frequency was typically 2 or 3% off, more if soft. Our DFT code gives the force constants, or VASP the forces on displaced atoms, from which our own scripts take them. The scripts impose the crystal's symmetry and the acoustic sum rule, and find the modes."}, "notes": ["VASP calculated the vibrations at Γ from displacements in LAK, for the relaxed crystal."], "structure": {"cell": {"a": 5.474}, "sites": [["Cu", "4a", 0, 0, 0], ["Cl", "4c", 0.25, 0.25, 0.25]], "relaxed_in": "LAK", "starting_structure": "a measured one from the Crystallography Open Database"}, "values": {"lowest_optical_vibration_at_Γ_in_cm⁻¹": 120, "highest_vibration_at_Γ_without_the_longitudinal_shift_in_cm⁻¹": 120}, "notes_on_the_results": {"notes": ["Optical vibrations at Γ in cm⁻¹: 120 (×3). Its kinetic energy is 64% Cl and 36% Cu. In a polar crystal these are the transverse frequencies.", "Each element's frequency in cm⁻¹, if one of its atoms moved in every primitive cell, all in step, with the other atoms held, as a root mean square over sites and directions: Cu 72 and Cl 96. That leaves out the forces between an atom and its own copies, the nearest 3.9 Å away, so an atom that moved alone could be far faster. The root mean square of all the frequencies at Γ, with the three acoustic ones as zero, is 85 cm⁻¹."]}, "run_times": {"this_calculation": ["VASP, LAK forces in one displaced cell for Γ phonons, 4 runs (2 atoms, 8×8×8 k-mesh): 32 to 36 s each on 16 vCPUs (AMD EPYC), summing to 2.3 min."]}}